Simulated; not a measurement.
{"formula": "LiZnN", "space_group": "F-43m", "property": "the band gap in LAK, TASK, mTASK or HLE17, semilocal stand-ins for a hybrid", "method": {"name": "a meta-GGA made for gaps, starting from the crystal as relaxed in r²SCAN", "program": "VASP 6.6.1", "settings": {"functional": "TASK"}, "run_in": "TASK", "in_general": "Each meta-GGA is self-consistent on the ground state's structure and magnetic order, without spin–orbit coupling. In our tests against measured gaps, mean errors for s–p semiconductors and wide-gap insulators were: TASK +0.1 and −0.5 eV, mTASK +0.4 and +0.5, LAK −0.2 and −2.4, HLE17 −0.3 and −1.7, and r²SCAN −0.6 and −2.5. All were low for oxides with empty d shells, and TASK averaged −0.7 in oxides and fluorides. VASP gives the levels, and our own scripts find the band edges. Any check in GPAW calls Libxc through a wrapper of our own for LAK and HLE17, and makes some of its PAW files afresh."}, "values": {"band_gap_in_TASK_in_eV": 1.48, "excess_of_the_least_direct_gap_over_the_band_gap_in_TASK_in_eV": 0}, "structure": {"cell": {"a": 4.863}, "sites": [["Li", "4a", 0, 0, 0], ["Zn", "4b", 0.5, 0.5, 0.5], ["N", "4c", 0.25, 0.25, 0.25]], "relaxed_in": "r²SCAN", "starting_structure": "a measured one from the Crystallography Open Database"}, "notes_on_the_results": {"notes": ["Band gap in TASK, by VASP, on the structure that r²SCAN gave: 1.48 eV, direct, at Γ.", "Band gap in r²SCAN itself, by our DFT code in the ground state: 1.05 eV, direct, at Γ."]}, "run_times": {"this_calculation": ["VASP, TASK ground state and band-edge search (3 atoms, 7×7×7 k-mesh): 13 s on 16 vCPUs (AMD EPYC)."]}}